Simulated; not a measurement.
{"formula": "Y5Al", "space_group": "P4/mmm", "property": "Bader charges", "method": {"name": "r²SCAN, with Bader's analysis of the density", "program": "our DFT code", "known_error": "In our tests on over 100 crystals, our DFT code's and VASP's mean charges of an element differed by 0.01 e in the median, and by about 0.3 e at most, in perchlorates, where our DFT code's match a calculation with all the electrons."}, "notes": ["Sites are numbered by element in the order of the structure's list, and are given only where an element's atoms differ by 0.05 e or more.", "A Bader charge is not an oxidation state: in a salt it's usually smaller, and in an alloy it also counts how the atoms share the space.", "Our own script averages the atoms' charges, and gives any maximum of the density on a bond between two like atoms of a non-metal or metalloid to those atoms.", "Electrons between the atoms, as in an electride, count as an atom's unless the density has a maximum there.", "The remaining notes are on the crystal's structure and ground state.", "r²SCAN can give a metal moments that are too large, or that the real one lacks, and can choose the wrong order."], "structure": {"cell": {"a": 3.691, "c": 13.343}, "sites": [["Y", "1a", 0, 0, 0], ["Y", "2g", 0, 0, 0.3657], ["Y", "2h", 0.5, 0.5, 0.1863], ["Al", "1d", 0.5, 0.5, 0.5]], "relaxed_in": "r²SCAN", "starting_structure": "a calculated one from the Alexandria database"}, "values": {"mean_charges_e": {"Y": 0.43, "Al": -1.76}, "charges_of_unlike_sites_e": {"Y1": -0.18, "Y2": 0.91, "Y3": 0.25}, "mean_basin_volumes_Å3": {"Y": 28.7, "Al": 34.6}, "electrons_outside_the_atoms_per_formula_unit": 0.38}, "ground_state": {"method": "r²SCAN", "program": "our DFT code", "energy_above_hull_meV_per_atom": 49, "magnetic_order": "antiferromagnetic"}, "notes_on_the_results": {"notes": ["The density has maxima away from the nuclei, whose 0.38 electrons per formula unit belong to no atom.", "The basins leave out 2% of the cell, where the density is under 0.001 electrons per bohr³ or belongs to no atom."]}, "run_times": {"this_property": ["Our DFT code, r²SCAN single point with Bader charges (12 atoms, 242 k-points, spin-polarised): 35 s on 16 vCPUs (AMD EPYC)."]}}